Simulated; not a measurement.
{"property": "migration barrier, by several methods", "host": "SiC", "host_structure": "4H", "defect": "interstitial N", "charge": -1, "unpaired_electrons": 0, "definition": "The highest point of the lowest path that was found on which the guest can travel without end in at least one direction, counted from the defect's lowest form (a form is a relaxed local minimum), at a fixed charge and spin. As for diffusion in equilibrium, the path needn't pass through that form, though a guest that starts there has to get out of it first. The guest may take a host atom's site while that atom stays beside it (within 3.3 Å for the lowest form, unless the path has a lower one, and about 4.7 Å on the way, or 0.3 Å more in the larger cell). It leaves out the energy to form the defect, and any trapping at others. That path is r²SCAN's, for travel within the (0 0 1) plane. A rough first look in r²SCAN tried the charges +3, +1, 0 and −1. This one was taken as the lowest of those over part of the gap. It needn't be the stable one at a given Fermi level.", "in_every_method": "The structures are r²SCAN's, in fixed supercells on the host's r²SCAN lattice, and the other methods' values are at those. A method shares the doubts of those that it builds on. There is no zero-point, thermal or spin–orbit term, and the two functionals have no added dispersion term. The values are for supercells with no spin polarisation, and a state with opposite moments on two parts of the defect can be lower. A charged cell has a uniform background, and no correction, which would nearly cancel in a barrier.", "check_against_measurements": "Only the two functionals were set against measurements of anything like this defect. The search can miss a lower form or path, which no later method would mend, and a measured barrier can include trapping or be along a harder direction.", "methods": [{"method": "r²SCAN", "program": "dft", "how": "Plane-wave PAW DFT, on the host's r²SCAN lattice, with the supercell fixed and all atoms free. Forms were relaxed from many starts and joined by climbing-image elastic bands, in r²SCAN at 420 eV, in 96 sites with one mean-value k-point. The search then went on from its low forms and hops in 400 sites with one mean-value k-point. In all it took 121 relaxations and 97 bands in r²SCAN. r²SCAN's barrier is from single points on the deciding structures, at 520 eV with 2×2×2 k-points. Those runs were made earlier, and aren't among the times below.", "known_error": "It missed 10 loosely measured barriers of interstitials, most in nitrides, by 0.43 eV on average (at worst 1.15 too low).", "barrier_eV": 2.48}, {"method": "HSE06", "program": "dft", "how": "r²SCAN's value, plus the change from r²SCAN to HSE06 in self-consistent single points, in 96 sites at 520 eV with one mean-value k-point.", "known_error": "With its own structures it did about as well as r²SCAN on those.", "barrier_eV": 2.68}, {"method": "RPA+ on r²SCAN's orbitals", "program": "dft", "how": "r²SCAN's value, plus the change from r²SCAN to exact exchange with random-phase correlation and a local short-range correction, evaluated once on r²SCAN's orbitals. That is for the whole cell of 96 sites at 500 eV, without the cores' correlation, at the one k-point (½, ½, 0).", "known_error": "It wasn't checked on this sort of defect, and was no nearer than r²SCAN to other guests' measured barriers. Another k-point moved its change by up to 0.24 eV in a test with a small gap, and by 0.03 or less in four others.", "barrier_eV": 2.52, "each_run_with_its_scf": ["10.7 minutes on 32 vCPUs, with 17 GiB", "11.8 minutes on 32 vCPUs, with 17 GiB"]}, {"method": "RPA+ on HSE06's orbitals", "program": "dft", "how": "HSE06's value, plus the change from HSE06 to exact exchange with random-phase correlation and a local short-range correction, evaluated once on HSE06's orbitals. That is for the whole cell of 96 sites at 500 eV, without the cores' correlation, at the one k-point (½, ½, 0).", "known_error": "It wasn't checked on this sort of defect, and was no nearer than r²SCAN to other guests' measured barriers. Other k-points moved its change by up to 0.05 eV in five hops in Si and Ge.", "barrier_eV": 2.53, "each_run_with_its_scf": ["11.9 minutes on 32 vCPUs, with 21 GiB", "12.1 minutes on 32 vCPUs, with 21 GiB"]}, {"method": "CCSD(T) embedded in RPA+", "program": "dft", "how": "The value in RPA+ on HSE06's orbitals, plus the change when coupled cluster with singles, doubles and perturbative triples replaces it for 54 electrons on and around 1 N, 6 C and 7 Si, in the same cell and at the same k-point. It keeps about 8 to 11 virtual natural orbitals for each occupied one, with an MP2 correction for more. The rest of the crystal stays in RPA+.", "known_error": "It wasn't checked on this sort of defect, and was no nearer than r²SCAN to other guests' measured barriers. A larger region or more virtual orbitals moved it by up to 0.03 eV in five simple closed-shell hops.", "barrier_eV": 2.53, "each_run_with_its_scf_and_rpa": ["31.2 minutes on 32 vCPUs, with 36 GiB", "28.3 minutes on 32 vCPUs, with 36 GiB"]}], "warnings_in_those_runs": {"correlation_precision": "With these settings, the correlated method runs partly below double precision."}, "structures": {"about": "r²SCAN's places in the smaller cell, in Å, of the atoms near the change, at the minimum and then at the saddle, where like atoms are paired by nearness. The saddle needn't lie beside the minimum, so the arrows needn't show a single hop, and an atom's periodic image may be nearer to the guest than the place that is shown. A star marks CCSD(T)'s region.", "unit_cell_ang": [[3.078, 0.0, 0.0], [-1.539, 2.665, 0.0], [0.0, 0.0, 10.077]], "supercell_ang": [[0.0, 0.0, 10.077], [0.0, 10.661, 0.0], [-9.233, -5.33, 0.0]], "atoms": ["N* 0.00 0.00 0.00 → -0.22 -0.13 0.61", "C* 0.83 0.49 -1.05 → 0.74 0.43 -1.10", "Si* -1.41 -0.81 -0.12 → -1.41 -0.81 -0.23", "Si* 0.36 0.21 1.86 → 0.52 0.30 2.10", "C* -1.31 -0.75 1.76 → -1.42 -0.81 1.71", "Si* 2.14 -0.59 -0.34 → 2.03 -0.58 -0.33", "Si* 0.56 2.16 -0.34 → 0.51 2.06 -0.33", "C* 2.05 -0.62 1.55 → 2.09 -0.61 1.59", "C* 0.48 2.10 1.55 → 0.51 2.12 1.59", "C* -1.14 -2.45 -0.93 → -1.13 -2.46 -0.96", "C* -2.70 0.25 -0.93 → -2.70 0.26 -0.96", "Si* 0.51 0.30 -2.86 → 0.50 0.29 -2.85", "Si* -1.14 -2.46 2.29 → -1.14 -2.49 2.28", "Si* -2.71 0.25 2.29 → -2.73 0.26 2.28", "C 1.99 -2.37 -0.94 → 1.99 -2.38 -0.93", "C -1.06 2.92 -0.94 → -1.07 2.91 -0.93", "Si 0.44 -3.25 -0.29 → 0.44 -3.26 -0.29", "Si -2.60 2.01 -0.29 → -2.61 2.02 -0.29"]}, "run_times": ["r²SCAN single point, in the DFT code, 2 runs (97 atoms): 9 to 10 s each on 16 vCPUs (AMD EPYC).", "HSE06 single point, in the DFT code, 2 runs (97 atoms): 27 to 37 s each on 16 vCPUs (AMD EPYC).", "RPA+ single point on r²SCAN's orbitals, in the DFT code, 2 runs (97 atoms): 640 to 713 s each on 32 vCPUs (AMD EPYC).", "RPA+ single point on HSE06's orbitals, in the DFT code, 2 runs (97 atoms): 716 to 729 s each on 32 vCPUs (AMD EPYC).", "CCSD(T) within RPA+ single point on HSE06's orbitals, in the DFT code, 2 runs (97 atoms): 1,700 to 1,873 s each on 32 vCPUs (AMD EPYC)."]}